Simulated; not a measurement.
{"step": "C2H4* → 2 CH2*", "face": "Ni₂Al₃(10-11)", "about": "Part of a network of reactions for the thermal atomic layer deposition of Ni2Al3 on itself. The slab was cut from the crystal at rev-vdW-DF2's lattice (a = 4.023, c = 4.895 Å), and is 8.5 Å thick, with its lowest 56% of atoms held and Al outermost. In rev-vdW-DF2 it had the lowest surface energy of 27 endings of 9 low-index faces that aren't polar, each in its smallest cell, at chemical potentials midway between those of the film's equilibria with its two neighbouring solids. In rev-vdW-DF2's tests of this slab with Cl, CO and an adatom, a finer k-mesh than the energies' moved an energy of adsorption by up to 0.01 eV (0.9%), a wider cell (where the site was the same) by 0.01 eV (0.9%), and more held layers by 0.04 eV (2.9%), where the percentages are of those energies' mean size.", "method": "Plane-wave PAW DFT in our DFT code. rev-vdW-DF2 made the structures and vibrations, from starts that learned potentials proposed, and r²SCAN+rVV10, optB88-vdW and RPBE are single points on those structures. optB88-vdW is close kin to rev-vdW-DF2, so their agreement shows little, and RPBE has no dispersion, so it binds large fragments too weakly. A star marks what is adsorbed. Each fragment is alone in its cell on a clean face, where a film that grows is crowded and rough. Energies are electronic, with no zero-point energy unless they say so. The slab is Al60Ni30, with its lowest 50 atoms held, in a cell of 1.21 nm² by 25 Å, with a dipole correction. Its k-mesh is 2×2 shifted for structures and 3×3 for energies, which are extrapolated from a Gaussian smearing of 0.2 eV. Each energy had a search for lower electronic states. rev-vdW-DF2's also tested for a magnet, and the other methods have spin only where it found one. Wavenumbers are with the slab held still, so by the reduced mass the stretch of a bond to one of its atoms is too low, by up to about half where that atom is much the lighter. Reactants and products are each at their lowest found, and apart, from runs that aren't among those timed here. Free molecules and solids were relaxed in rev-vdW-DF2 too, in cells and meshes of their own, and each method has one cutoff for them and the slab. Atoms count as bonded within 1.22 times the sum of their covalent radii plus 0.1 Å, and hollows of different stacking aren't told apart.", "search": "The learned potential PET-MAD began 18 scans and 40 guesses with the bonds half made, and refined the lowest, which it also tried at 24 other places. Another learned potential climbed from 32 copies of the lowest tops. DFT tried 4 of the lowest paths, and a lower one may exist. Moves between sites and conformers are taken to be faster than the step. One calculator jumped between all these structures, which is the likely cause of any warning on its trajectory's energy.", "known_errors": ["Against 15 barriers of small molecules on Ru, Rh, Ir and NiAl, derived from measurements (three are those of functionals that match molecular beams, one of them RPBE), the mean absolute error was 0.41 eV (46% of the mean size) in rev-vdW-DF2, 0.50 (55%) in r²SCAN+rVV10, 0.35 (39%) in optB88-vdW and 0.16 (18%) in RPBE. On average rev-vdW-DF2 put the 7 from the gas 0.56 eV (77%) too low, the 5 splittings on the surface 0.29 eV (31%) too low and the 3 recombinations 0.28 eV (22%) too high. In rev-vdW-DF2, 29 differences between them of over 0.2 eV (0.87 on average) were 58% off, and 86% had the right sign. So rev-vdW-DF2 missed our pass mark (0.2 eV and 25%, with differences under 50% off and 85% right in sign). RPBE met it. Trends between faces are barely tested. No measured case had a halogen, a precursor or a large ligand, or was on Mo or a silicide.", "A random 162 steps were searched again on PET-MAD alone, about three times as hard and from another seed. In rev-vdW-DF2 its top was over 0.1 eV lower (about 14% of a typical barrier) in 24, and that much higher in 11. Only 10 of the lower ones were converged saddles that lead to the products, and those were at most 0.5 eV lower.", "As a test of the program alone, VASP made r²SCAN+rVV10 single points on the same structures for 1099 steps of smaller fragments without spin. Its barriers differed from our DFT code's by a mean 0.004 eV (0.6% of their mean size), and by at most 0.03."], "outcome": "The top is a saddle that was converged on DFT's forces, with a negative curvature along its mode. DFT relaxations from its two sides gave the structures before and after it. Those could stop at 0.05 eV/Å, so either may be a shelf and no true minimum.", "top_above_the_reactants_eV": {"rev-vdW-DF2": 1.71, "r²SCAN+rVV10": 1.78, "optB88-vdW": 1.69, "RPBE": 1.72, "range": "0.09 eV, 5% of their mean size (0.09 eV without RPBE)"}, "top_above_the_free_molecule_eV": {"rev-vdW-DF2": 0.05, "r²SCAN+rVV10": 0.01, "optB88-vdW": -0.01, "RPBE": 0.55, "range": "0.56 eV, 361% of their mean size (0.06 eV without RPBE)", "signs": "too near zero to tell"}, "reaction_energy_eV": {"rev-vdW-DF2": -0.23, "r²SCAN+rVV10": -0.25, "optB88-vdW": -0.29, "RPBE": -0.29, "range": "0.06 eV, 23% of their mean size (0.06 eV without RPBE)", "signs": "agree"}, "rates": {"about": "By transition-state theory, at kT/h over the highest in free energy of the top and the two sides, with no tunnelling, diffusion or count of equivalent paths. Where two fragments meet, a constant is per site, and is to be multiplied by both coverages. The adsorbate's atoms vibrate harmonically on a rigid slab, with imaginary modes and those under 50 cm⁻¹ raised to that, which understates the entropy of what is loosely bound.", "°C": [200, 300, 400], "forward": {"rev-vdW-DF2_zero_point_change_to_the_top_eV": -0.11, "rev-vdW-DF2_prefactor_over_the_top_at_300_°C_per_s": "8.0e+12", "log10_rate_constant_per_s": {"rev-vdW-DF2": [-4.2, -1.2, 1.0], "r²SCAN+rVV10": [-5.0, -1.8, 0.4], "optB88-vdW": [-4.1, -1.0, 1.1], "RPBE": [-4.4, -1.3, 0.9], "range": [0.9, 0.8, 0.7], "range_without_RPBE": [0.9, 0.8, 0.7]}}, "backward": {"rev-vdW-DF2_zero_point_change_to_the_top_eV": -0.02, "rev-vdW-DF2_prefactor_over_the_top_at_300_°C_per_s": "1.1e+13", "log10_rate_constant_per_s": {"rev-vdW-DF2": [-7.4, -3.8, -1.2], "r²SCAN+rVV10": [-8.4, -4.6, -2.0], "optB88-vdW": [-7.8, -4.1, -1.6], "RPBE": [-8.2, -4.5, -1.8], "range": [1.0, 0.8, 0.8], "range_without_RPBE": [1.0, 0.8, 0.8]}}, "from_the_gas": {"about": "Of an ideal gas that is trapped at every collision, and then either leaves or takes this step, on 15 sites a nm².", "collisions_per_site_and_s_at_10_Pa": [15000.0, 14000.0, 13000.0], "log10_chance_per_collision": {"rev-vdW-DF2": [-3.6, -3.5, -3.4], "r²SCAN+rVV10": [-3.2, -3.2, -3.1], "optB88-vdW": [-2.9, -3.0, -3.0], "RPBE": [-9.0, -7.9, -7.2], "range": [6.1, 4.9, 4.2], "range_without_RPBE": [0.7, 0.5, 0.4]}}}, "in_rev-vdW-DF2": {"apart": {"C2H4*": "C to 1 Al (×2)", "CH2*": "C to 2 Al"}, "along_the_path": {"before": {"eV_against_the_top_on_the_structures_mesh": -1.7, "parting_C1–C4_Å": 1.54, "bonded": "C to 1 Al (×2)"}, "top": {"eV_against_the_top_on_the_structures_mesh": 0.0, "parting_C1–C4_Å": 2.36, "bonded": "C to 2 Al (×2)"}, "after": {"eV_against_the_top_on_the_structures_mesh": -0.75, "parting_C1–C4_Å": 3.18, "bonded": "C to 2 Al (×2)"}}, "at_the_top": {"bonds_to_the_slab_Å": {"C1–Al(s)": [2.04, 2.18], "C4–Al(s)": [2.03, 2.18]}, "own_bonds_Å": {"C1–H2": 1.1, "C1–H3": 1.09, "C4–H5": 1.1, "C4–H6": 1.09}, "bader_charge_e": -1.94, "bader_charges_e": {"C1": -1.01, "H2": 0.01, "H3": 0.03, "C4": -1.0, "H5": 0.01, "H6": 0.03}, "work_function_eV": {"clean": 3.87, "with_it": 3.86}, "largest_move_of_a_slab_atom_Å": 0.66, "wavenumbers_cm-1": "383i 133 228 231 435 457 521 523 702 708 848 900 1311 1337 2942 2945 3030 3055", "structure_Å": "C1 0.00 0.00 1.90; H2 -0.81 -0.56 2.40; H3 0.56 0.55 2.67; C4 2.02 -1.21 1.90; H5 1.91 -2.20 2.39; H6 2.24 -0.47 2.67; Al(s) 0.50 -1.45 0.35; Al(s) -0.28 1.11 0.22; Al(s) 3.12 -0.93 0.22"}}, "notes": ["No barrier was sought between the gas and its adsorbed state."], "run_times": ["a search for a fragment's poses with the learned potential PET-MAD (96 atoms): 154 s on 16 vCPUs (Intel Xeon).", "a search for a step's saddles with the learned potential PET-MAD (96 atoms): 1,401 s on 16 vCPUs (AMD EPYC).", "rev-vdW-DF2 search for a saddle and its ends in our DFT code, with the learned potential PET-MAD choosing the steps, 2 runs (96 atoms): 553 to 1,068 s each on 16 vCPUs (Intel Xeon).", "rev-vdW-DF2 relaxation of a slab in our DFT code (90 atoms): 31 s on 16 vCPUs (AMD EPYC).", "rev-vdW-DF2 single point on a slab in our DFT code, with a search for lower electronic states, 3 runs (90 to 96 atoms): 43 to 650 s each on 16 vCPUs (AMD EPYC, Intel Xeon).", "r²SCAN+rVV10 single point on a slab in our DFT code, with a search for lower electronic states, 2 runs (90 to 96 atoms): 135 to 151 s each on 16 vCPUs (AMD EPYC).", "optB88-vdW single point on a slab in our DFT code, with a search for lower electronic states, 2 runs (90 to 96 atoms): 32 to 51 s each on 16 vCPUs (AMD EPYC).", "RPBE single point on a slab in our DFT code, with a search for lower electronic states, 2 runs (90 to 96 atoms): 42 to 95 s each on 16 vCPUs (AMD EPYC, Intel Xeon).", "searches for saddles and their ends with a learned potential, and not DFT (96 atoms): 17 s on one shared H100.", "rev-vdW-DF2 force constants of an adsorbate by finite differences in our DFT code (96 atoms): 520 s on 16 vCPUs (AMD EPYC)."]}